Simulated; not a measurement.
{"formula": "Ti4CN3", "space_group": "Pm-3m", "property": "relaxed structure and formation energy", "method": {"name": "r²SCAN", "program": "dft", "known_error": "On compounds other than oxides and halides in our tests, it missed measured formation enthalpies by 0.06 eV per atom and volumes by 1.6% on average. Its competing phases and elements may have used one too. Put on one zero, their energies agreed within 0.13 meV per atom in nine of ten, but about one magnetic run in fifty ended in another state."}, "notes": ["A learned potential took the relaxation's first steps, and DFT finished it. No distortion of lower symmetry was looked for, except any that an order of spins or orbitals brings, so the crystal may be unstable against one.", "The hull is built from a list of measured and predicted phases of these elements, in the same method. Most of those were relaxed by a learned potential and then loosely by DFT, which in a few left the potential's cell as it was.", "In our tests the cohesive energies of 22 transition metals missed by 0.4 eV per atom on average, and a compound carries its elements' errors in proportion.", "The states at the Fermi level are averaged over about 0.1 eV.", "A label such as Ti1 counts that element's sites, in the structure's order.", "The formation energy is relative to ω-Ti (lower in r²SCAN than its usual form), graphite and N₂ molecules."], "structure": {"cell": {"a": 4.254}, "sites": [["Ti", "1a", 0, 0, 0], ["Ti", "3c", 0, 0.5, 0.5], ["C", "1b", 0.5, 0.5, 0.5], ["N", "3d", 0.5, 0, 0]], "relaxed_in": "r²SCAN", "before_relaxation": {"source": "an ordered model of a disordered alloy, made by putting other elements into a structure from the Materials Project or the Crystallography Open Database and relaxing it with the learned potential PET-OMat", "space_group": "Pm-3m", "cell": {"a": 4.272}, "sites": [["Ti", "1a", 0, 0, 0], ["Ti", "3c", 0, 0.5, 0.5], ["C", "1b", 0.5, 0.5, 0.5], ["N", "3d", 0.5, 0, 0]]}}, "values": {"formation_energy_eV_per_atom": -1.726, "energy_above_hull_meV_per_atom": 5, "cohesive_energy_eV_per_atom": 6.82, "band_gap_eV": 0.0, "states_at_fermi_level_per_eV_per_atom": 0.36, "unenhanced_sommerfeld_coefficient_mJ_per_K2_per_mol_of_atoms": 0.85, "density_g_per_cm3": 5.3, "volume_Å3_per_atom": 9.62, "magnetic_order": "none", "dimensions_of_bonding": 3, "is_polar": false, "nearest_neighbours_Å": {"Ti–C": 2.13, "Ti–N": 2.13}, "neighbours": {"Ti1": "6 N at 2.13 Å and 12 Ti at 3.01 Å [TiN₆ octahedron]", "Ti2": "2 C at 2.13 Å, 4 N at 2.13 Å and 12 Ti at 3.01 Å [TiC₂N₄ octahedron]", "C": "6 Ti at 2.13 Å", "N": "6 Ti at 2.13 Å"}, "lowest_mixture_of_other_formulas": [{"formula": "Ti3CN2", "space_group": "Immm", "share_of_atoms": 0.5, "formation_energy_eV_per_atom": -1.657, "structure_is_from": "Alexandria"}, {"formula": "Ti6CN5", "space_group": "C2/m", "share_of_atoms": 0.5, "formation_energy_eV_per_atom": -1.805, "structure_is_from": "Alexandria"}], "energy_above_that_mixture_meV_per_atom": 5}, "notes_on_the_results": {"notes": ["Another structure of this formula, one from the Materials Project in space group R-3m, lies 6 meV per atom above the crystal.", "No lower state came from starting with parallel or opposed spins."]}, "run_times": {"relaxation_and_ground_state": ["The learned potential PET-MAD, first guess at the structure, which DFT may not use (8 atoms): 13 s on 4 vCPUs (AMD EPYC).", "r²SCAN single point, 10 runs: from 5 s (8 atoms, 108 k-points, spin-polarised) to 17 s (16 atoms, 250 k-points, spin-polarised, light settings) on 4 vCPUs, summing to 98 s.", "r²SCAN relaxation (8 atoms, 500 k-points, 5 steps): 8 s on 4 vCPUs (Intel Xeon).", "r²SCAN single point with band energies (8 atoms, 9×9×9 k-mesh, bands at 118 k-points): 11 s on 4 vCPUs (Intel Xeon).", "Together these used 8.7 vCPU-minutes."]}}